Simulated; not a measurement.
{"formula": "ZnSnSb2", "space_group": "I-42d", "property": "relaxed structure and ground state", "method": {"name": "revPBE", "program": "dft", "in_general": "The crystal is relaxed with density functional theory in a plane-wave PAW code, using revPBE, a GGA functional, with spin. DFT starts from a learned potential's guess (PET-MAD or PET-OMat) where that lies near the starting structure, and from the starting structure too where the guess goes far. A few collinear magnetic orders are tried wherever a moment survives, and the relaxation keeps the starting symmetry unless such an order lowers it. All this is at 0 K, for perfectly ordered crystals, without zero-point energy, spin–orbit coupling, a Hubbard U or long-range dispersion forces."}, "values": {"volume_Å3_per_atom": 33.56, "density_g_per_cm3": 5.29, "formation_energy_eV_per_atom": -0.082, "band_gap_eV": 0.0, "magnetic_order": "none"}, "structure": {"cell": {"a": 6.442, "c": 12.941}, "sites": [["Zn", "4a", 0, 0, 0], ["Sn", "4b", 0, 0, 0.5], ["Sb", "8d", 0.2252, 0.25, 0.125]], "relaxed_in": "revPBE", "starting_structure": "a calculated one from the Materials Project", "before_relaxation": {"space_group": "I-42d", "cell": {"a": 6.312, "c": 12.686}, "sites": [["Zn", "4a", 0, 0, 0], ["Sn", "4b", 0, 0, 0.5], ["Sb", "8d", 0.2242, 0.25, 0.125]]}}, "notes_on_the_results": {"notes": ["Relaxed ZnSnSb₂: space group I-42d, 8 atoms in the primitive cell, 33.56 Å³ per atom, 5.29 g/cm³", "Neighbours: Zn has 4 Sb at 2.70 Å [tetrahedron]. Sn has 4 Sb at 2.89 Å [tetrahedron]. Sb has 2 Zn at 2.70 Å and 2 Sn at 2.89 Å.", "Formation energy: −0.082 eV per atom, from hcp Zn (space group P6_3/mmc), grey Sn (space group Fd-3m) and rhombohedral Sb (space group R-3m).", "Magnetism: no moments survive from a start with parallel spins.", "Band gap (revPBE): none, or under 0.05 eV, as the valence and conduction bands touch or nearly do. They are at most 0.01 eV apart, and the search goes no further. The density of states at the Fermi level, averaged over about 0.1 eV, is under 0.02 per eV per atom."]}, "run_times": {"this_calculation": ["revPBE single point, 4 runs (8 atoms): from 9 s (36 k-points, spin-polarised) to 23 s (147 k-points, spin-polarised, light settings) on 4 vCPUs, summing to 57 s.", "revPBE relaxation (8 atoms, 147 k-points, 7 steps): 87 s on 4 vCPUs (Intel Xeon).", "revPBE single point with band energies, 3 runs (8 atoms, 200 k-points): from 9 s (bands at 5 k-points) to 26 s (bands at 90 k-points) on 4 vCPUs (AMD EPYC), summing to 47 s.", "revPBE single point with band energies (8 atoms, 200 k-points, bands at 278 k-points): 19 s on 16 vCPUs (AMD EPYC).", "Together these used 18 vCPU-minutes."]}}